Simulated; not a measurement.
{"formula": "MgSiP2", "space_group": "I-42d", "property": "core-level shift in X-ray photoemission", "of": {"line": "P 2p", "reference": "CoP, in space group 62"}, "method": {"name": "r²SCAN without spin–orbit coupling, with a core electron taken out of one atom in a supercell of 64 atoms, and the valence electrons relaxed (ΔSCF). Our own script subtracts the reference crystal's result", "program": "VASP 6.6.1, with our DFT code and pydefect 0.10.1 for a charged supercell's images", "known_error": "In our tests on 31 lines of mostly covalent crystals with a gap and no oxygen or halogen, it missed the measured shifts by 0.3 eV on average, usually too high, and by about 0.9 in diamond, AlN and ZnS, while in ionic oxides most shifts were about 1 eV too high."}, "notes": ["The hole leaves the supercell charged. The screening part includes a correction of +0.24 eV for its periodic images, with the electrons' permittivity of 7.6 to 7.9 that our DFT code gives in r²SCAN.", "Counted from the valence band's top, as the known error's measurements of such crystals are too, a shift tells as much of that top as of the atom's charge. Counted from the Fermi level, as most spectra are, the line would lie higher by up to that top's real distance from the conduction band. The top is r²SCAN's, whose error differs between kinds of state, so a small shift between two crystals with unlike tops may be the functional's.", "A positive shift is a higher binding energy than the reference's. The initial-state part is from the level's depth in the ground state, and the screening part is positive where the hole is screened less well than in the reference. Satellites, vibrations and surfaces are left out.", "The level's depth is from the crystal's own cell, and the screening part from two runs of the supercell with the same settings, with the hole and without. There the hole's atom is a species of its own, and the others may have softer PAW files.", "The reference was calculated at its measured structure.", "The remaining notes are on the crystal's structure and ground state.", "The gap in r²SCAN is typically 20 to 30% too narrow, by our tests."], "values": {"binding_energy_from_the_valence_band_top_eV": 127.41, "binding_energy_shift_eV": -2.09, "initial_state_part_eV": -2.81, "screening_part_eV": 0.72, "counted_from": "the valence band's top", "reference_counted_from": "the Fermi level"}, "structure": {"cell": {"a": 5.722, "c": 10.192}, "sites": [["Mg", "4a", 0, 0, 0], ["Si", "4b", 0, 0, 0.5], ["P", "8d", 0.2927, 0.25, 0.125]], "relaxed_in": "r²SCAN", "starting_structure": "a calculated one from the Open Quantum Materials Database"}, "ground_state": {"method": "r²SCAN", "program": "our DFT code", "energy_above_hull_meV_per_atom": 0, "magnetic_order": "none"}, "run_times": {"this_property": ["Our DFT code, r²SCAN DFPT permittivity and Born charges with their ground state (8 atoms, 5×5×5 k-mesh, 5×5×5 k-mesh for the density and further k-points of its own for the field's response): 12 s on 16 vCPUs (AMD EPYC).", "pydefect, image-charge correction: 3 s on 4 vCPUs (Intel Xeon).", "Its runs, timed or not, include those on its reference."]}}